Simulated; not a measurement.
{"formula": "CaHfSi2O7", "space_group": "C2", "property": "infrared spectrum", "method": {"name": "r²SCAN, from the harmonic vibrations at Γ and the Born charges", "program": "dft", "known_error": "In our tests of r²SCAN on 200 measured infrared and Raman lines of 41 crystals, half of the frequencies were within 1.6% and nine in ten within 7%, soft ones worst, but no intensity was compared with a measurement."}, "notes": ["By symmetry, the optical modes are 14A + 16B, seen in both Raman and infrared spectra.", "Only a few kinds of bond are examined in naming a mode's motion, so it may also stretch others.", "The lines are at their harmonic, transverse frequencies. Stability away from Γ wasn't calculated. Intensities are areas, averaged over directions and for a mole of the formula as it's written. A relative one has the largest as 100. Brackets give the direction of the field that is absorbed. Only the main shares of the kinetic energy are given.", "The values leave out spin–orbit coupling.", "The remaining notes are on the crystal's structure and ground state.", "The gap in r²SCAN is typically 20 to 30% too narrow, by our tests."], "caution": "Some of these results are doubtful; see the notes after them.", "values": {"infrared_active_lines": 30, "strongest_line_cm-1": 926, "its_intensity_km_per_mol": 2222, "total_intensity_km_per_mol": 9957, "highest_polar_longitudinal_frequency_cm-1": 1097, "lines": [{"frequency_cm-1": 74, "symmetry": "B (⊥ b)", "relative_intensity": 5, "raman_active": true, "kinetic_energy": "Ca 80%"}, {"frequency_cm-1": 145, "symmetry": "B (⊥ b)", "relative_intensity": 1, "raman_active": true, "kinetic_energy": "O 59%, Hf 19%"}, {"frequency_cm-1": 153, "symmetry": "A (∥ b)", "relative_intensity": 0, "raman_active": true, "kinetic_energy": "O 82%", "motion": "bends Si₂O₇ groups"}, {"frequency_cm-1": 183, "symmetry": "A (∥ b)", "relative_intensity": 0, "raman_active": true, "kinetic_energy": "O 49%, Ca 31%"}, {"frequency_cm-1": 199, "symmetry": "B (⊥ b)", "relative_intensity": 7, "raman_active": true, "kinetic_energy": "O 70%"}, {"frequency_cm-1": 210, "symmetry": "B (⊥ b)", "relative_intensity": 3, "raman_active": true, "kinetic_energy": "O 70%, Ca 20%"}, {"frequency_cm-1": 216, "symmetry": "A (∥ b)", "relative_intensity": 10, "raman_active": true, "kinetic_energy": "O 70%, Hf 26%"}, {"frequency_cm-1": 229, "symmetry": "B (⊥ b)", "relative_intensity": 9, "raman_active": true, "kinetic_energy": "O 43%, Hf 40%"}, {"frequency_cm-1": 274, "symmetry": "B (⊥ b)", "relative_intensity": 32, "raman_active": true, "kinetic_energy": "O 60%, Ca 22%"}, {"frequency_cm-1": 305, "symmetry": "A (∥ b)", "relative_intensity": 2, "raman_active": true, "kinetic_energy": "O 60%, Ca 34%"}, {"frequency_cm-1": 340, "symmetry": "A (∥ b)", "relative_intensity": 18, "raman_active": true, "kinetic_energy": "O 72%", "motion": "bends Si₂O₇ groups"}, {"frequency_cm-1": 364, "symmetry": "B (⊥ b)", "relative_intensity": 4, "raman_active": true, "kinetic_energy": "O 89%", "motion": "bends Si₂O₇ groups"}, {"frequency_cm-1": 371, "symmetry": "A (∥ b)", "relative_intensity": 5, "raman_active": true, "kinetic_energy": "O 86%", "motion": "bends Si₂O₇ groups"}, {"frequency_cm-1": 380, "symmetry": "B (⊥ b)", "relative_intensity": 0, "raman_active": true, "kinetic_energy": "O 67%, Ca 20%"}, {"frequency_cm-1": 407, "symmetry": "B (⊥ b)", "relative_intensity": 9, "raman_active": true, "kinetic_energy": "O 70%, Si 28%", "motion": "bends Si₂O₇ groups"}, {"frequency_cm-1": 439, "symmetry": "A (∥ b)", "relative_intensity": 0, "raman_active": true, "kinetic_energy": "O 92%", "motion": "bends Si₂O₇ groups"}, {"frequency_cm-1": 460, "symmetry": "B (⊥ b)", "relative_intensity": 26, "raman_active": true, "kinetic_energy": "O 74%, Si 18%", "motion": "bends Si₂O₇ groups"}, {"frequency_cm-1": 488, "symmetry": "A (∥ b)", "relative_intensity": 0, "raman_active": true, "kinetic_energy": "O 62%, Si 36%", "motion": "bends Si₂O₇ groups"}, {"frequency_cm-1": 499, "symmetry": "B (⊥ b)", "relative_intensity": 2, "raman_active": true, "kinetic_energy": "O 66%, Si 30%", "motion": "bends Si₂O₇ groups"}, {"frequency_cm-1": 533, "symmetry": "A (∥ b)", "relative_intensity": 11, "raman_active": true, "kinetic_energy": "O 57%, Si 42%", "motion": "bends Si₂O₇ groups"}, {"frequency_cm-1": 553, "symmetry": "A (∥ b)", "relative_intensity": 3, "raman_active": true, "kinetic_energy": "O 94%", "motion": "bends Si₂O₇ groups"}, {"frequency_cm-1": 575, "symmetry": "B (⊥ b)", "relative_intensity": 22, "raman_active": true, "kinetic_energy": "O 72%, Si 25%", "motion": "bends Si₂O₇ groups"}, {"frequency_cm-1": 677, "symmetry": "A (∥ b)", "relative_intensity": 5, "raman_active": true, "kinetic_energy": "Si 60%, O 39%", "motion": "stretches Si–O symmetrically"}, {"frequency_cm-1": 868, "symmetry": "B (⊥ b)", "relative_intensity": 46, "raman_active": true, "kinetic_energy": "O 85%, Si 15%", "motion": "stretches Si–O"}, {"frequency_cm-1": 898, "symmetry": "A (∥ b)", "relative_intensity": 84, "raman_active": true, "kinetic_energy": "O 63%, Si 37%", "motion": "stretches Si–O antisymmetrically"}, {"frequency_cm-1": 921, "symmetry": "B (⊥ b)", "relative_intensity": 9, "raman_active": true, "kinetic_energy": "O 64%, Si 36%", "motion": "stretches Si–O antisymmetrically"}, {"frequency_cm-1": 926, "symmetry": "B (⊥ b)", "relative_intensity": 100, "raman_active": true, "kinetic_energy": "O 59%, Si 41%", "motion": "stretches Si–O antisymmetrically"}, {"frequency_cm-1": 946, "symmetry": "A (∥ b)", "relative_intensity": 5, "raman_active": true, "kinetic_energy": "O 65%, Si 35%", "motion": "stretches Si–O antisymmetrically"}, {"frequency_cm-1": 978, "symmetry": "A (∥ b)", "relative_intensity": 0, "raman_active": true, "kinetic_energy": "O 81%, Si 19%", "motion": "stretches Si–O symmetrically"}, {"frequency_cm-1": 1032, "symmetry": "B (⊥ b)", "relative_intensity": 26, "raman_active": true, "kinetic_energy": "O 87%", "motion": "stretches Si–O antisymmetrically"}]}, "structure": {"cell": {"a": 6.847, "b": 8.626, "c": 4.679, "beta": 101.55}, "sites": [["Ca", "2a", 0, 0, 0], ["Hf", "2a", 0, 0.6081, 0], ["Si", "4c", 0.2127, 0.2841, 0.4188], ["O", "2b", 0, 0.2288, 0.5], ["O", "4c", 0.1249, 0.7915, 0.2793], ["O", "4c", 0.1874, 0.4464, 0.2377], ["O", "4c", 0.2336, 0.6452, 0.7883]], "relaxed_in": "r²SCAN", "starting_structure": "a calculated one from the Open Quantum Materials Database"}, "ground_state": {"method": "r²SCAN", "program": "dft", "energy_above_hull_meV_per_atom": 1, "magnetic_order": "none"}, "notes_on_the_results": {"notes": ["The second strongest line, at 898 cm⁻¹, is 84% as strong as the strongest, so a small error could make them change places.", "The Born charges, as means over directions and each element's atoms, are 2.44 for Ca, 4.95 for Hf, 3.55 for Si and −2.07 for O. A line's dipole needn't follow from the mean Born charges, since their principal values run from −3.58 to −1.23 for O."]}, "run_times": {"this_property": ["r²SCAN DFPT Γ-point phonons, permittivity and Born charges with their ground state (11 atoms, 75 k-points, further k-points of its own for the field's response): 17 s on 16 vCPUs (AMD EPYC)."]}}